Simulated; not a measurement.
{"material": "amorphous Dy₁O₀.₉₁N₀.₃₉ on GaN", "family": "amorphous insulators on GaN and silicon carbide", "design": {"channel": "GaN", "host": "Dy", "guest": null, "share": 0.3, "nitrogen": 0.3}, "what": "one periodic stack of amorphous Dy₁O₀.₉₁N₀.₃₉ and GaN(0001), with two interfaces", "formula": "Dy46Ga120H18N140O48", "method": "Quenched from the melt with the learned potential PET-MAD, and partly relaxed in r²SCAN (our DFT code) with the channel's inner planes held. The barriers use this stack's line-up, HSE06 edges for the channel, and dielectric-dependent PBE0 edges for the vibrating glass. The channel is two mirrored halves, whose backs are capped with hydrogen and face each other across a gap.", "check_against_measurements": {"summary": "Barriers for holes were compared with 18 photoemission values from three groups, mostly of simple oxides on GaN. A change of insulator within one group's values was 0.63 eV off, against 1.03 eV for predicting no change, but among the metal oxides alone it was hardly better than predicting no change. Barriers for electrons failed the same check (1.6 eV off, no better than no change), and oxynitrides, the interface's own dipole and the other properties are unchecked.", "properties": {"barrier for holes": {"bar": "missed, with an error in a change of 0.63 eV, where 0.5 was allowed and predicting no change gives 1.03", "least_change_taken_as_resolved": "0.65 eV"}}, "failed": {"barrier for electrons": "an error in a change of 1.63 eV, against a bar of 0.50 and 1.60 for predicting no change"}}, "known_limit": "Against 12 measured cases on GaN and SiC, ten of this method's conduction edges were within about 0.8 eV, as often high as low. MgO's was about 3 eV too low, and that of an oxide of Al and Ti 1.5 eV too high. So a change in the barrier for electrons between insulators was no better than predicting none. Where our DFT code holds a lanthanide's 4f shell in the core, it uses pslibrary's PAW files with an added f projector. That projector was set by agreement with VASP, so a repeat in VASP isn't wholly independent.", "caveats": ["The learned potential treated Dy as Y. DFT has Dy with its 4f shell in the core, so the edges leave out any 4f levels.", "By our own rule, a cell is partly crystallised if its cations' strongest Bragg peak is over half a perfect crystal's. Glassy ones have 0.15 to 0.4 of it, and some lie between.", "The hybrid's gaps of these glasses can miss those of real films by about 2 eV either way. Silica's is 9.9 eV against a measured 8.9 (Afanas'ev and Stesmans, 2000), and MgO's barriers on GaN are 2.3 eV for holes and 0.1 for electrons, against a measured 1.2 and 2.8 (Supardan and colleagues, 2019)."], "quench_ps": 13.8, "partly_crystallised": false, "strongest_bragg_peak_of_the_cations": 0.367, "barriers_ev": {"electrons": 0.74, "holes": -0.673}, "r2scan_gap_at_one_k_point_ev": 1.0, "largest_force_left_ev_angstrom": 0.08, "structure_from_learned_potential": {"lattice_angstrom": [[9.567, 5.524, 0.0], [-9.567, 5.524, 0.0], [0.0, 0.0, 48.311]], "sites_fractional": [["Ga", 0.9986, 0.4997, 0.5807], ["Ga", 0.1851, 0.8421, 0.5812], ["Ga", 0.9773, 0.9835, 0.5789], ["Ga", 0.1603, 0.3257, 0.583], ["Ga", 0.3253, 0.6596, 0.571], ["Ga", 0.3275, 0.1719, 0.583], ["Ga", 0.4972, 0.5092, 0.5815], ["Ga", 0.6541, 0.8526, 0.5817], ["Ga", 0.5099, 0.9906, 0.5806], ["Ga", 0.659, 0.3265, 0.5833], ["Ga", 0.8357, 0.6629, 0.5799], ["Ga", 0.8364, 0.1728, 0.5809], ["N", 0.1621, 0.6673, 0.5661], ["N", 0.3467, 0.0106, 0.5685], ["N", 0.1531, 0.1569, 0.5684], ["N", 0.3251, 0.4914, 0.567], ["N", 0.4888, 0.8236, 0.5629], ["N", 0.4979, 0.3404, 0.569], ["N", 0.6694, 0.6795, 0.5704], ["N", 0.8239, 0.0022, 0.5659], ["N", 0.6673, 0.1671, 0.5676], ["N", 0.8273, 0.4923, 0.5679], ["N", 0.0064, 0.8304, 0.5681], ["N", 0.0038, 0.3376, 0.5673], ["Ga", 0.1637, 0.6668, 0.5256], ["Ga", 0.336, 0.0023, 0.5277], ["Ga", 0.1653, 0.1656, 0.5277], ["Ga", 0.3322, 0.496, 0.526], ["Ga", 0.5009, 0.8344, 0.5241], ["Ga", 0.5003, 0.3338, 0.5281], ["Ga", 0.6671, 0.6692, 0.5281], ["Ga", 0.8321, 0.0007, 0.5263], ["Ga", 0.6672, 0.1675, 0.5274], ["Ga", 0.8318, 0.4976, 0.5273], ["Ga", 0.0015, 0.8331, 0.5271], ["Ga", 0.0009, 0.3336, 0.5273], ["N", 0.0, 0.5, 0.5138], ["N", 0.1667, 0.8333, 0.5138], ["N", 0.0, 0.0, 0.5138], ["N", 0.1667, 0.3333, 0.5138], ["N", 0.3333, 0.6667, 0.5138], ["N", 0.3333, 0.1667, 0.5138], ["N", 0.5, 0.5, 0.5138], ["N", 0.6667, 0.8333, 0.5138], ["N", 0.5, 0.0, 0.5138], ["N", 0.6667, 0.3333, 0.5138], ["N", 0.8333, 0.6667, 0.5138], ["N", 0.8333, 0.1667, 0.5138], ["Ga", 0.0, 0.5, 0.4733], ["Ga", 0.1667, 0.8333, 0.4733], ["Ga", 0.0, 0.0, 0.4733], ["Ga", 0.1667, 0.3333, 0.4733], ["Ga", 0.3333, 0.6667, 0.4733], ["Ga", 0.3333, 0.1667, 0.4733], ["Ga", 0.5, 0.5, 0.4733], ["Ga", 0.6667, 0.8333, 0.4733], ["Ga", 0.5, 0.0, 0.4733], ["Ga", 0.6667, 0.3333, 0.4733], ["Ga", 0.8333, 0.6667, 0.4733], ["Ga", 0.8333, 0.1667, 0.4733], ["N", 0.1667, 0.6667, 0.46], ["N", 0.3333, 1.0, 0.46], ["N", 0.1667, 0.1667, 0.46], ["N", 0.3333, 0.5, 0.46], ["N", 0.5, 0.8333, 0.46], ["N", 0.5, 0.3333, 0.46], ["N", 0.6667, 0.6667, 0.46], ["N", 0.8333, 1.0, 0.46], ["N", 0.6667, 0.1667, 0.46], ["N", 0.8333, 0.5, 0.46], ["N", 0.0, 0.8333, 0.46], ["N", 1.0, 0.3333, 0.46], ["Ga", 0.1667, 0.6667, 0.4195], ["Ga", 0.3333, 1.0, 0.4195], ["Ga", 0.1667, 0.1667, 0.4195], ["Ga", 0.3333, 0.5, 0.4195], ["Ga", 0.5, 0.8333, 0.4195], ["Ga", 0.5, 0.3333, 0.4195], ["Ga", 0.6667, 0.6667, 0.4195], ["Ga", 0.8333, 1.0, 0.4195], ["Ga", 0.6667, 0.1667, 0.4195], ["Ga", 0.8333, 0.5, 0.4195], ["Ga", 0.0, 0.8333, 0.4195], ["Ga", 1.0, 0.3333, 0.4195], ["N", 0.0, 0.5, 0.4062], ["N", 0.1667, 0.8333, 0.4062], ["N", 0.0, 0.0, 0.4062], ["N", 0.1667, 0.3333, 0.4062], ["N", 0.3333, 0.6667, 0.4062], ["N", 0.3333, 0.1667, 0.4062], ["N", 0.5, 0.5, 0.4062], ["N", 0.6667, 0.8333, 0.4062], ["N", 0.5, 0.0, 0.4062], ["N", 0.6667, 0.3333, 0.4062], ["N", 0.8333, 0.6667, 0.4062], ["N", 0.8333, 0.1667, 0.4062], ["Ga", 0.0, 0.5, 0.3657], ["Ga", 0.1667, 0.8333, 0.3657], ["Ga", 0.0, 0.0, 0.3657], ["Ga", 0.1667, 0.3333, 0.3657], ["Ga", 0.3333, 0.6667, 0.3657], ["Ga", 0.3333, 0.1667, 0.3657], ["Ga", 0.5, 0.5, 0.3657], ["Ga", 0.6667, 0.8333, 0.3657], ["Ga", 0.5, 0.0, 0.3657], ["Ga", 0.6667, 0.3333, 0.3657], ["Ga", 0.8333, 0.6667, 0.3657], ["Ga", 0.8333, 0.1667, 0.3657], ["N", 0.1667, 0.6667, 0.3525], ["N", 0.3333, 1.0, 0.3525], ["N", 0.1667, 0.1667, 0.3525], ["N", 0.3333, 0.5, 0.3525], ["N", 0.5, 0.8333, 0.3525], ["N", 0.5, 0.3333, 0.3525], ["N", 0.6667, 0.6667, 0.3525], ["N", 0.8333, 1.0, 0.3525], ["N", 0.6667, 0.1667, 0.3525], ["N", 0.8333, 0.5, 0.3525], ["N", 0.0, 0.8333, 0.3525], ["N", 1.0, 0.3333, 0.3525], ["H", 0.3333, 1.0, 0.3314], ["H", 0.1667, 0.1667, 0.3314], ["H", 0.3333, 0.5, 0.3314], ["H", 0.5, 0.8333, 0.3314], ["H", 0.6667, 0.6667, 0.3314], ["H", 0.6667, 0.1667, 0.3314], ["H", 0.8333, 0.5, 0.3314], ["H", 0.0, 0.8333, 0.3314], ["H", 1.0, 0.3333, 0.3314], ["Ga", 0.985, 0.4669, 0.9962], ["Ga", 0.1656, 0.8288, 0.0071], ["Ga", 0.0007, 0.0055, 0.0004], ["Ga", 0.1795, 0.3391, 0.0027], ["Ga", 0.3296, 0.6642, 0.9974], ["Ga", 0.3357, 0.1694, 0.0082], ["Ga", 0.5082, 0.5097, 0.999], ["Ga", 0.6714, 0.841, 0.9981], ["Ga", 0.5023, 0.9973, 0.995], ["Ga", 0.6632, 0.3297, 0.9944], ["Ga", 0.8377, 0.6621, 0.9993], ["Ga", 0.844, 0.1825, 0.9986], ["N", 0.1567, 0.6557, 0.011], ["N", 0.3354, 0.9988, 0.0127], ["N", 0.1681, 0.165, 0.0151], ["N", 0.3436, 0.5095, 0.0138], ["N", 0.4961, 0.832, 0.0113], ["N", 0.5029, 0.338, 0.0128], ["N", 0.6765, 0.6744, 0.0126], ["N", 0.8374, 0.0094, 0.0128], ["N", 0.6643, 0.1644, 0.0108], ["N", 0.8316, 0.4911, 0.0116], ["N", 0.0013, 0.8361, 0.0129], ["N", 0.0134, 0.3334, 0.0167], ["Ga", 0.165, 0.6611, 0.0533], ["Ga", 0.3359, 0.9997, 0.055], ["Ga", 0.1647, 0.1666, 0.0554], ["Ga", 0.3354, 0.502, 0.0538], ["Ga", 0.4996, 0.8332, 0.0523], ["Ga", 0.5042, 0.3374, 0.054], ["Ga", 0.6681, 0.6686, 0.0531], ["Ga", 0.8331, 0.0019, 0.0532], ["Ga", 0.6664, 0.1665, 0.0519], ["Ga", 0.8334, 0.4978, 0.0524], ["Ga", 0.9978, 0.8334, 0.0544], ["Ga", 0.0007, 0.3332, 0.0552], ["N", 0.0, 0.5, 0.067], ["N", 0.1667, 0.8333, 0.067], ["N", 0.0, 0.0, 0.067], ["N", 0.1667, 0.3333, 0.067], ["N", 0.3333, 0.6667, 0.067], ["N", 0.3333, 0.1667, 0.067], ["N", 0.5, 0.5, 0.067], ["N", 0.6667, 0.8333, 0.067], ["N", 0.5, 0.0, 0.067], ["N", 0.6667, 0.3333, 0.067], ["N", 0.8333, 0.6667, 0.067], ["N", 0.8333, 0.1667, 0.067], ["Ga", 0.0, 0.5, 0.1075], ["Ga", 0.1667, 0.8333, 0.1075], ["Ga", 0.0, 0.0, 0.1075], ["Ga", 0.1667, 0.3333, 0.1075], ["Ga", 0.3333, 0.6667, 0.1075], ["Ga", 0.3333, 0.1667, 0.1075], ["Ga", 0.5, 0.5, 0.1075], ["Ga", 0.6667, 0.8333, 0.1075], ["Ga", 0.5, 0.0, 0.1075], ["Ga", 0.6667, 0.3333, 0.1075], ["Ga", 0.8333, 0.6667, 0.1075], ["Ga", 0.8333, 0.1667, 0.1075], ["N", 0.1667, 0.6667, 0.1208], ["N", 0.3333, 1.0, 0.1208], ["N", 0.1667, 0.1667, 0.1208], ["N", 0.3333, 0.5, 0.1208], ["N", 0.5, 0.8333, 0.1208], ["N", 0.5, 0.3333, 0.1208], ["N", 0.6667, 0.6667, 0.1208], ["N", 0.8333, 1.0, 0.1208], ["N", 0.6667, 0.1667, 0.1208], ["N", 0.8333, 0.5, 0.1208], ["N", 0.0, 0.8333, 0.1208], ["N", 1.0, 0.3333, 0.1208], ["Ga", 0.1667, 0.6667, 0.1613], ["Ga", 0.3333, 1.0, 0.1613], ["Ga", 0.1667, 0.1667, 0.1613], ["Ga", 0.3333, 0.5, 0.1613], ["Ga", 0.5, 0.8333, 0.1613], ["Ga", 0.5, 0.3333, 0.1613], ["Ga", 0.6667, 0.6667, 0.1613], ["Ga", 0.8333, 1.0, 0.1613], ["Ga", 0.6667, 0.1667, 0.1613], ["Ga", 0.8333, 0.5, 0.1613], ["Ga", 0.0, 0.8333, 0.1613], ["Ga", 1.0, 0.3333, 0.1613], ["N", 0.0, 0.5, 0.1745], ["N", 0.1667, 0.8333, 0.1745], ["N", 0.0, 0.0, 0.1745], ["N", 0.1667, 0.3333, 0.1745], ["N", 0.3333, 0.6667, 0.1745], ["N", 0.3333, 0.1667, 0.1745], ["N", 0.5, 0.5, 0.1745], ["N", 0.6667, 0.8333, 0.1745], ["N", 0.5, 0.0, 0.1745], ["N", 0.6667, 0.3333, 0.1745], ["N", 0.8333, 0.6667, 0.1745], ["N", 0.8333, 0.1667, 0.1745], ["Ga", 0.0, 0.5, 0.215], ["Ga", 0.1667, 0.8333, 0.215], ["Ga", 0.0, 0.0, 0.215], ["Ga", 0.1667, 0.3333, 0.215], ["Ga", 0.3333, 0.6667, 0.215], ["Ga", 0.3333, 0.1667, 0.215], ["Ga", 0.5, 0.5, 0.215], ["Ga", 0.6667, 0.8333, 0.215], ["Ga", 0.5, 0.0, 0.215], ["Ga", 0.6667, 0.3333, 0.215], ["Ga", 0.8333, 0.6667, 0.215], ["Ga", 0.8333, 0.1667, 0.215], ["N", 0.1667, 0.6667, 0.2283], ["N", 0.3333, 1.0, 0.2283], ["N", 0.1667, 0.1667, 0.2283], ["N", 0.3333, 0.5, 0.2283], ["N", 0.5, 0.8333, 0.2283], ["N", 0.5, 0.3333, 0.2283], ["N", 0.6667, 0.6667, 0.2283], ["N", 0.8333, 1.0, 0.2283], ["N", 0.6667, 0.1667, 0.2283], ["N", 0.8333, 0.5, 0.2283], ["N", 0.0, 0.8333, 0.2283], ["N", 1.0, 0.3333, 0.2283], ["H", 0.3333, 1.0, 0.2494], ["H", 0.1667, 0.1667, 0.2494], ["H", 0.3333, 0.5, 0.2494], ["H", 0.5, 0.8333, 0.2494], ["H", 0.6667, 0.6667, 0.2494], ["H", 0.6667, 0.1667, 0.2494], ["H", 0.8333, 0.5, 0.2494], ["H", 0.0, 0.8333, 0.2494], ["H", 1.0, 0.3333, 0.2494], ["O", 0.2918, 0.6424, 0.9594], ["N", 0.1812, 0.96, 0.8061], ["Dy", 0.5904, 0.5515, 0.8246], ["Dy", 0.71, 0.3968, 0.6624], ["O", 0.9891, 0.041, 0.7675], ["N", 0.8254, 0.7923, 0.8161], ["Dy", 0.91, 0.6297, 0.7157], ["Dy", 0.0337, 0.7114, 0.6392], ["Dy", 0.5945, 0.322, 0.8734], ["Dy", 0.0862, 0.0732, 0.6381], ["Dy", 0.0136, 0.5573, 0.8753], ["O", 0.4669, 0.3645, 0.9086], ["Dy", 0.6035, 0.6587, 0.7003], ["O", 0.613, 0.5334, 0.6629], ["O", 0.8253, 0.3113, 0.8629], ["N", 0.9181, 0.3134, 0.9661], ["N", 0.6322, 0.3257, 0.9562], ["N", 0.3705, 0.1667, 0.8581], ["O", 0.8444, 0.1235, 0.9136], ["Dy", 0.2599, 0.2807, 0.8761], ["O", 0.834, 0.3197, 0.7668], ["Dy", 0.0306, 0.2149, 0.9433], ["O", 0.3703, 0.4783, 0.854], ["O", 0.0059, 0.7351, 0.8598], ["Dy", 0.4367, 0.0873, 0.6351], ["Dy", 0.9611, 0.0392, 0.7105], ["Dy", 0.0469, 0.0603, 0.8208], ["O", 0.0195, 0.0252, 0.962], ["Dy", 0.3837, 0.1784, 0.8121], ["N", 0.6281, 0.8143, 0.6663], ["O", 0.8233, 0.7861, 0.7188], ["N", 0.3105, 0.1758, 0.6215], ["O", 0.6191, 0.5813, 0.7716], ["Dy", 0.2675, 0.9853, 0.6915], ["Dy", 0.0516, 0.5258, 0.7679], ["Dy", 0.6435, 0.3916, 0.7681], ["O", 0.821, 0.1179, 0.8134], ["O", 0.9717, 0.1206, 0.6687], ["N", 0.4653, 0.6796, 0.8159], ["Dy", 0.3809, 0.3877, 0.6499], ["Dy", 0.4318, 0.7006, 0.8681], ["Dy", 0.4168, 0.752, 0.6467], ["N", 0.6274, 0.3564, 0.8139], ["O", 0.455, 0.9865, 0.9577], ["O", 0.3373, 0.9265, 0.7295], ["O", 0.2494, 0.5303, 0.6645], ["Dy", 0.2073, 0.2601, 0.7595], ["N", 0.7092, 0.4167, 0.7165], ["Dy", 0.822, 0.3277, 0.8186], ["Dy", 0.2159, 0.931, 0.873], ["O", 0.921, 0.576, 0.6724], ["O", 0.8373, 0.641, 0.6181], ["Dy", 0.8279, 0.105, 0.7672], ["O", 0.8786, 0.1944, 0.6177], ["O", 0.2239, 0.3363, 0.9661], ["O", 0.1683, 0.0653, 0.7216], ["O", 0.3845, 0.4252, 0.7001], ["Dy", 0.8225, 0.7895, 0.7683], ["Dy", 0.3538, 0.5009, 0.9367], ["O", 0.6868, 0.8883, 0.9623], ["Dy", 0.4647, 0.6599, 0.7693], ["N", 0.2352, 0.48, 0.7665], ["N", 0.4397, 0.195, 0.6743], ["N", 0.035, 0.5252, 0.8153], ["Dy", 0.2195, 0.4521, 0.8195], ["Dy", 0.8502, 0.3017, 0.7158], ["Dy", 0.4667, 0.2966, 0.7146], ["O", 0.0297, 0.5239, 0.6183], ["O", 0.038, 0.5172, 0.7208], ["O", 0.4713, 0.7175, 0.9129], ["O", 0.9028, 0.9281, 0.6156], ["Dy", 0.0326, 0.3732, 0.6457], ["Dy", 0.7551, 0.0528, 0.6497], ["Dy", 0.6975, 0.711, 0.6338], ["O", 0.0785, 0.2634, 0.8467], ["O", 0.8409, 0.4848, 0.9077], ["O", 0.6313, 0.2843, 0.6211], ["Dy", 0.6908, 0.8872, 0.9198], ["N", 0.2179, 0.9386, 0.9193], ["N", 0.448, 0.6985, 0.722], ["O", 0.1696, 0.3195, 0.6219], ["O", 0.5335, 0.5423, 0.9613], ["O", 0.8736, 0.6684, 0.9619], ["N", 0.4114, 0.235, 0.7606], ["O", 0.8142, 0.2651, 0.6704], ["O", 0.2339, 0.2603, 0.8043], ["Dy", 0.2403, 0.5066, 0.7125], ["O", 0.5775, 0.1674, 0.9046], ["O", 0.4835, 0.5641, 0.6181], ["N", 0.2475, 0.7258, 0.8807], ["O", 0.1717, 0.3422, 0.9103], ["O", 0.0887, 0.9071, 0.6638], ["Dy", 0.7748, 0.2855, 0.929], ["O", 0.0312, 0.0087, 0.8653], ["Dy", 0.0039, 0.8562, 0.9383], ["Dy", 0.3274, 0.8044, 0.9286], ["Dy", 0.6712, 0.8827, 0.8198], ["Dy", 0.4328, 0.1599, 0.9338], ["O", 0.0379, 0.2546, 0.7266], ["Dy", 0.8334, 0.7855, 0.8679], ["Dy", 0.5167, 0.9133, 0.7125], ["O", 0.8137, 0.7811, 0.9136], ["O", 0.4112, 0.9139, 0.6709], ["O", 0.7464, 0.0676, 0.7222], ["O", 0.2417, 0.8447, 0.618], ["O", 0.6746, 0.8827, 0.7713], ["N", 0.6898, 0.894, 0.8663], ["Dy", 0.1962, 0.9484, 0.7592], ["Dy", 0.0142, 0.7332, 0.8139], ["N", 0.9967, 0.7163, 0.7626], ["Dy", 0.8722, 0.1367, 0.8688], ["Dy", 0.6886, 0.5313, 0.9343], ["N", 0.577, 0.9271, 0.6135], ["O", 0.6776, 0.5573, 0.8635]]}, "structure_after_r2scan": {"lattice_angstrom": [[9.567, 5.524, 0.0], [-9.567, 5.524, 0.0], [0.0, 0.0, 48.311]], "sites_fractional": [["Ga", 0.998, 0.5008, 0.5812], ["Ga", 0.1875, 0.8409, 0.5818], ["Ga", 0.9787, 0.9814, 0.5793], ["Ga", 0.1609, 0.327, 0.5839], ["Ga", 0.3273, 0.6602, 0.572], ["Ga", 0.3265, 0.1721, 0.5836], ["Ga", 0.4972, 0.5076, 0.5817], ["Ga", 0.6547, 0.8528, 0.5817], ["Ga", 0.5111, 0.9907, 0.5818], ["Ga", 0.659, 0.326, 0.5836], ["Ga", 0.8326, 0.6607, 0.5812], ["Ga", 0.8379, 0.1719, 0.5819], ["N", 0.1634, 0.6666, 0.5665], ["N", 0.3471, 0.0105, 0.5691], ["N", 0.1525, 0.1574, 0.5687], ["N", 0.3257, 0.4914, 0.5673], ["N", 0.4893, 0.8249, 0.5631], ["N", 0.4984, 0.3397, 0.5691], ["N", 0.669, 0.6789, 0.5705], ["N", 0.826, 0.0021, 0.5663], ["N", 0.6686, 0.1666, 0.5682], ["N", 0.8266, 0.4924, 0.5682], ["N", 0.0062, 0.827, 0.5688], ["N", 0.0038, 0.3382, 0.568], ["Ga", 0.164, 0.6668, 0.526], ["Ga", 0.3365, 0.0025, 0.5282], ["Ga", 0.1649, 0.1657, 0.528], ["Ga", 0.3321, 0.4961, 0.5263], ["Ga", 0.5007, 0.8344, 0.5244], ["Ga", 0.5003, 0.3337, 0.5283], ["Ga", 0.6673, 0.6694, 0.5283], ["Ga", 0.8323, 0.001, 0.5267], ["Ga", 0.6674, 0.1673, 0.5278], ["Ga", 0.8316, 0.4978, 0.5277], ["Ga", 0.0014, 0.8323, 0.5276], ["Ga", 0.0008, 0.3337, 0.5277], ["N", 0.0, 0.5, 0.5138], ["N", 0.1667, 0.8333, 0.5138], ["N", 0.0, 0.0, 0.5138], ["N", 0.1667, 0.3333, 0.5138], ["N", 0.3333, 0.6667, 0.5138], ["N", 0.3333, 0.1667, 0.5138], ["N", 0.5, 0.5, 0.5138], ["N", 0.6667, 0.8333, 0.5138], ["N", 0.5, 0.0, 0.5138], ["N", 0.6667, 0.3333, 0.5138], ["N", 0.8333, 0.6667, 0.5138], ["N", 0.8333, 0.1667, 0.5138], ["Ga", 0.0, 0.5, 0.4733], ["Ga", 0.1667, 0.8333, 0.4733], ["Ga", 0.0, 0.0, 0.4733], ["Ga", 0.1667, 0.3333, 0.4733], ["Ga", 0.3333, 0.6667, 0.4733], ["Ga", 0.3333, 0.1667, 0.4733], ["Ga", 0.5, 0.5, 0.4733], ["Ga", 0.6667, 0.8333, 0.4733], ["Ga", 0.5, 0.0, 0.4733], ["Ga", 0.6667, 0.3333, 0.4733], ["Ga", 0.8333, 0.6667, 0.4733], ["Ga", 0.8333, 0.1667, 0.4733], ["N", 0.1667, 0.6667, 0.46], ["N", 0.3333, 1.0, 0.46], ["N", 0.1667, 0.1667, 0.46], ["N", 0.3333, 0.5, 0.46], ["N", 0.5, 0.8333, 0.46], ["N", 0.5, 0.3333, 0.46], ["N", 0.6667, 0.6667, 0.46], ["N", 0.8333, 1.0, 0.46], ["N", 0.6667, 0.1667, 0.46], ["N", 0.8333, 0.5, 0.46], ["N", 0.0, 0.8333, 0.46], ["N", 1.0, 0.3333, 0.46], ["Ga", 0.1667, 0.6667, 0.4195], ["Ga", 0.3333, 1.0, 0.4195], ["Ga", 0.1667, 0.1667, 0.4195], ["Ga", 0.3333, 0.5, 0.4195], ["Ga", 0.5, 0.8333, 0.4195], ["Ga", 0.5, 0.3333, 0.4195], ["Ga", 0.6667, 0.6667, 0.4195], ["Ga", 0.8333, 1.0, 0.4195], ["Ga", 0.6667, 0.1667, 0.4195], ["Ga", 0.8333, 0.5, 0.4195], ["Ga", 0.0, 0.8333, 0.4195], ["Ga", 1.0, 0.3333, 0.4195], ["N", 0.0, 0.5, 0.4062], ["N", 0.1667, 0.8333, 0.4062], ["N", 0.0, 0.0, 0.4062], ["N", 0.1667, 0.3333, 0.4062], ["N", 0.3333, 0.6667, 0.4062], ["N", 0.3333, 0.1667, 0.4062], ["N", 0.5, 0.5, 0.4062], ["N", 0.6667, 0.8333, 0.4062], ["N", 0.5, 0.0, 0.4062], ["N", 0.6667, 0.3333, 0.4062], ["N", 0.8333, 0.6667, 0.4062], ["N", 0.8333, 0.1667, 0.4062], ["Ga", 0.0, 0.5, 0.3657], ["Ga", 0.1667, 0.8333, 0.3657], ["Ga", 0.0, 0.0, 0.3657], ["Ga", 0.1667, 0.3333, 0.3657], ["Ga", 0.3333, 0.6667, 0.3657], ["Ga", 0.3333, 0.1667, 0.3657], ["Ga", 0.5, 0.5, 0.3657], ["Ga", 0.6667, 0.8333, 0.3657], ["Ga", 0.5, 0.0, 0.3657], ["Ga", 0.6667, 0.3333, 0.3657], ["Ga", 0.8333, 0.6667, 0.3657], ["Ga", 0.8333, 0.1667, 0.3657], ["N", 0.1667, 0.6667, 0.3525], ["N", 0.3333, 1.0, 0.3525], ["N", 0.1667, 0.1667, 0.3525], ["N", 0.3333, 0.5, 0.3525], ["N", 0.5, 0.8333, 0.3525], ["N", 0.5, 0.3333, 0.3525], ["N", 0.6667, 0.6667, 0.3525], ["N", 0.8333, 1.0, 0.3525], ["N", 0.6667, 0.1667, 0.3525], ["N", 0.8333, 0.5, 0.3525], ["N", 0.0, 0.8333, 0.3525], ["N", 1.0, 0.3333, 0.3525], ["H", 0.3333, 1.0, 0.3314], ["H", 0.1667, 0.1667, 0.3314], ["H", 0.3333, 0.5, 0.3314], ["H", 0.5, 0.8333, 0.3314], ["H", 0.6667, 0.6667, 0.3314], ["H", 0.6667, 0.1667, 0.3314], ["H", 0.8333, 0.5, 0.3314], ["H", 0.0, 0.8333, 0.3314], ["H", 1.0, 0.3333, 0.3314], ["Ga", 0.9846, 0.4665, 0.9959], ["Ga", 0.1658, 0.829, 0.0065], ["Ga", 0.0002, 0.0043, 0.0005], ["Ga", 0.1786, 0.3389, 0.0026], ["Ga", 0.3294, 0.6636, 0.9973], ["Ga", 0.3355, 0.1698, 0.0074], ["Ga", 0.508, 0.5092, 0.9988], ["Ga", 0.671, 0.8408, 0.998], ["Ga", 0.5016, 0.9966, 0.9948], ["Ga", 0.6631, 0.3291, 0.9941], ["Ga", 0.837, 0.6614, 0.9991], ["Ga", 0.8432, 0.1814, 0.9985], ["N", 0.1574, 0.6562, 0.0111], ["N", 0.3354, 0.9994, 0.0128], ["N", 0.1678, 0.1648, 0.015], ["N", 0.3434, 0.509, 0.0137], ["N", 0.4959, 0.8315, 0.0114], ["N", 0.5029, 0.3379, 0.0127], ["N", 0.6763, 0.6742, 0.0125], ["N", 0.8372, 0.0087, 0.0129], ["N", 0.6642, 0.1638, 0.0109], ["N", 0.8319, 0.491, 0.0116], ["N", 0.001, 0.8353, 0.013], ["N", 0.0129, 0.3333, 0.0167], ["Ga", 0.1648, 0.661, 0.053], ["Ga", 0.3359, 0.9999, 0.0546], ["Ga", 0.1648, 0.1666, 0.055], ["Ga", 0.3355, 0.5021, 0.0535], ["Ga", 0.4995, 0.8331, 0.0521], ["Ga", 0.5041, 0.3373, 0.0536], ["Ga", 0.6681, 0.6687, 0.0528], ["Ga", 0.833, 0.002, 0.053], ["Ga", 0.6662, 0.1664, 0.0517], ["Ga", 0.8333, 0.4976, 0.0521], ["Ga", 0.9978, 0.8333, 0.0541], ["Ga", 0.0007, 0.3333, 0.055], ["N", 0.0, 0.5, 0.067], ["N", 0.1667, 0.8333, 0.067], ["N", 0.0, 0.0, 0.067], ["N", 0.1667, 0.3333, 0.067], ["N", 0.3333, 0.6667, 0.067], ["N", 0.3333, 0.1667, 0.067], ["N", 0.5, 0.5, 0.067], ["N", 0.6667, 0.8333, 0.067], ["N", 0.5, 0.0, 0.067], ["N", 0.6667, 0.3333, 0.067], ["N", 0.8333, 0.6667, 0.067], ["N", 0.8333, 0.1667, 0.067], ["Ga", 0.0, 0.5, 0.1075], ["Ga", 0.1667, 0.8333, 0.1075], ["Ga", 0.0, 0.0, 0.1075], ["Ga", 0.1667, 0.3333, 0.1075], ["Ga", 0.3333, 0.6667, 0.1075], ["Ga", 0.3333, 0.1667, 0.1075], ["Ga", 0.5, 0.5, 0.1075], ["Ga", 0.6667, 0.8333, 0.1075], ["Ga", 0.5, 0.0, 0.1075], ["Ga", 0.6667, 0.3333, 0.1075], ["Ga", 0.8333, 0.6667, 0.1075], ["Ga", 0.8333, 0.1667, 0.1075], ["N", 0.1667, 0.6667, 0.1208], ["N", 0.3333, 1.0, 0.1208], ["N", 0.1667, 0.1667, 0.1208], ["N", 0.3333, 0.5, 0.1208], ["N", 0.5, 0.8333, 0.1208], ["N", 0.5, 0.3333, 0.1208], ["N", 0.6667, 0.6667, 0.1208], ["N", 0.8333, 1.0, 0.1208], ["N", 0.6667, 0.1667, 0.1208], ["N", 0.8333, 0.5, 0.1208], ["N", 0.0, 0.8333, 0.1208], ["N", 1.0, 0.3333, 0.1208], ["Ga", 0.1667, 0.6667, 0.1613], ["Ga", 0.3333, 1.0, 0.1613], ["Ga", 0.1667, 0.1667, 0.1613], ["Ga", 0.3333, 0.5, 0.1613], ["Ga", 0.5, 0.8333, 0.1613], ["Ga", 0.5, 0.3333, 0.1613], ["Ga", 0.6667, 0.6667, 0.1613], ["Ga", 0.8333, 1.0, 0.1613], ["Ga", 0.6667, 0.1667, 0.1613], ["Ga", 0.8333, 0.5, 0.1613], ["Ga", 0.0, 0.8333, 0.1613], ["Ga", 1.0, 0.3333, 0.1613], ["N", 0.0, 0.5, 0.1745], ["N", 0.1667, 0.8333, 0.1745], ["N", 0.0, 0.0, 0.1745], ["N", 0.1667, 0.3333, 0.1745], ["N", 0.3333, 0.6667, 0.1745], ["N", 0.3333, 0.1667, 0.1745], ["N", 0.5, 0.5, 0.1745], ["N", 0.6667, 0.8333, 0.1745], ["N", 0.5, 0.0, 0.1745], ["N", 0.6667, 0.3333, 0.1745], ["N", 0.8333, 0.6667, 0.1745], ["N", 0.8333, 0.1667, 0.1745], ["Ga", 0.0, 0.5, 0.215], ["Ga", 0.1667, 0.8333, 0.215], ["Ga", 0.0, 0.0, 0.215], ["Ga", 0.1667, 0.3333, 0.215], ["Ga", 0.3333, 0.6667, 0.215], ["Ga", 0.3333, 0.1667, 0.215], ["Ga", 0.5, 0.5, 0.215], ["Ga", 0.6667, 0.8333, 0.215], ["Ga", 0.5, 0.0, 0.215], ["Ga", 0.6667, 0.3333, 0.215], ["Ga", 0.8333, 0.6667, 0.215], ["Ga", 0.8333, 0.1667, 0.215], ["N", 0.1667, 0.6667, 0.2283], ["N", 0.3333, 1.0, 0.2283], ["N", 0.1667, 0.1667, 0.2283], ["N", 0.3333, 0.5, 0.2283], ["N", 0.5, 0.8333, 0.2283], ["N", 0.5, 0.3333, 0.2283], ["N", 0.6667, 0.6667, 0.2283], ["N", 0.8333, 1.0, 0.2283], ["N", 0.6667, 0.1667, 0.2283], ["N", 0.8333, 0.5, 0.2283], ["N", 0.0, 0.8333, 0.2283], ["N", 1.0, 0.3333, 0.2283], ["H", 0.3333, 1.0, 0.2494], ["H", 0.1667, 0.1667, 0.2494], ["H", 0.3333, 0.5, 0.2494], ["H", 0.5, 0.8333, 0.2494], ["H", 0.6667, 0.6667, 0.2494], ["H", 0.6667, 0.1667, 0.2494], ["H", 0.8333, 0.5, 0.2494], ["H", 0.0, 0.8333, 0.2494], ["H", 1.0, 0.3333, 0.2494], ["O", 0.29, 0.6399, 0.9596], ["N", 0.1765, 0.9567, 0.8067], ["Dy", 0.5871, 0.5487, 0.8257], ["Dy", 0.7201, 0.4151, 0.6612], ["O", 0.9859, 0.0304, 0.7702], ["N", 0.8174, 0.7866, 0.8174], ["Dy", 0.9089, 0.6319, 0.7166], ["Dy", 0.0286, 0.7237, 0.639], ["Dy", 0.5888, 0.3172, 0.8724], ["Dy", 0.0794, 0.0819, 0.6383], ["Dy", 0.0107, 0.5553, 0.8738], ["O", 0.4697, 0.3636, 0.9096], ["Dy", 0.6007, 0.6682, 0.7007], ["O", 0.6116, 0.5408, 0.6641], ["O", 0.8178, 0.3059, 0.8634], ["N", 0.9167, 0.3106, 0.9663], ["N", 0.6325, 0.3234, 0.956], ["N", 0.3657, 0.1651, 0.8583], ["O", 0.8432, 0.1219, 0.9136], ["Dy", 0.2509, 0.2755, 0.8756], ["O", 0.8275, 0.3182, 0.7678], ["Dy", 0.029, 0.212, 0.9431], ["O", 0.3634, 0.4767, 0.855], ["O", 0.0024, 0.7345, 0.8601], ["Dy", 0.4357, 0.0971, 0.6364], ["Dy", 0.9485, 0.032, 0.7108], ["Dy", 0.0396, 0.0592, 0.8206], ["O", 0.0186, 0.0226, 0.9622], ["Dy", 0.3755, 0.1741, 0.8121], ["N", 0.6212, 0.8191, 0.6675], ["O", 0.8183, 0.7873, 0.7196], ["N", 0.3073, 0.1798, 0.6219], ["O", 0.6148, 0.5791, 0.7724], ["Dy", 0.2625, 0.9964, 0.6922], ["Dy", 0.0435, 0.5197, 0.7687], ["Dy", 0.6392, 0.3913, 0.7692], ["O", 0.8239, 0.1158, 0.8135], ["O", 0.963, 0.1226, 0.6699], ["N", 0.4628, 0.6778, 0.8166], ["Dy", 0.3797, 0.3897, 0.6508], ["Dy", 0.4269, 0.6975, 0.868], ["Dy", 0.409, 0.7618, 0.6473], ["N", 0.6227, 0.3543, 0.815], ["O", 0.4482, 0.9826, 0.9581], ["O", 0.3236, 0.9261, 0.7297], ["O", 0.2439, 0.544, 0.665], ["Dy", 0.201, 0.2574, 0.7596], ["N", 0.7107, 0.4232, 0.7166], ["Dy", 0.817, 0.3224, 0.8189], ["Dy", 0.2095, 0.9286, 0.8731], ["O", 0.9276, 0.59, 0.6726], ["O", 0.823, 0.6318, 0.6197], ["Dy", 0.8294, 0.1045, 0.7668], ["O", 0.8804, 0.1898, 0.6189], ["O", 0.2222, 0.3361, 0.9663], ["O", 0.155, 0.0647, 0.7222], ["O", 0.3792, 0.4331, 0.6998], ["Dy", 0.8162, 0.7865, 0.7691], ["Dy", 0.3535, 0.4987, 0.9363], ["O", 0.6869, 0.8909, 0.9624], ["Dy", 0.4625, 0.6568, 0.7703], ["N", 0.2293, 0.4769, 0.7673], ["N", 0.4317, 0.2045, 0.6747], ["N", 0.0278, 0.5209, 0.8169], ["Dy", 0.2155, 0.4497, 0.8196], ["Dy", 0.8404, 0.3001, 0.7167], ["Dy", 0.4718, 0.3123, 0.7147], ["O", 0.0198, 0.5268, 0.6189], ["O", 0.0305, 0.512, 0.7218], ["O", 0.4678, 0.717, 0.9131], ["O", 0.9091, 0.9214, 0.6158], ["Dy", 0.031, 0.3819, 0.6464], ["Dy", 0.7484, 0.0602, 0.6517], ["Dy", 0.6884, 0.7144, 0.6342], ["O", 0.0761, 0.2627, 0.8473], ["O", 0.8476, 0.4895, 0.9083], ["O", 0.631, 0.2866, 0.6216], ["Dy", 0.687, 0.8866, 0.9195], ["N", 0.2156, 0.9385, 0.9193], ["N", 0.4428, 0.7033, 0.7235], ["O", 0.1691, 0.3272, 0.6229], ["O", 0.5332, 0.5404, 0.9613], ["O", 0.8715, 0.6675, 0.9619], ["N", 0.4099, 0.2407, 0.7603], ["O", 0.8137, 0.2752, 0.6706], ["O", 0.228, 0.2563, 0.8046], ["Dy", 0.2424, 0.52, 0.7128], ["O", 0.5788, 0.1673, 0.9043], ["O", 0.4821, 0.559, 0.6182], ["N", 0.2429, 0.7222, 0.8811], ["O", 0.1722, 0.3384, 0.911], ["O", 0.0878, 0.919, 0.6636], ["Dy", 0.7777, 0.2881, 0.928], ["O", 0.0283, 0.0073, 0.8657], ["Dy", 0.9983, 0.8531, 0.9377], ["Dy", 0.3223, 0.7997, 0.9282], ["Dy", 0.6677, 0.8804, 0.8201], ["Dy", 0.4323, 0.1576, 0.9327], ["O", 0.0072, 0.2311, 0.7322], ["Dy", 0.8301, 0.7841, 0.868], ["Dy", 0.5044, 0.9155, 0.7135], ["O", 0.8059, 0.7776, 0.914], ["O", 0.4083, 0.9239, 0.6717], ["O", 0.7287, 0.066, 0.7226], ["O", 0.2435, 0.8414, 0.6189], ["O", 0.6733, 0.8807, 0.7718], ["N", 0.6883, 0.8938, 0.8667], ["Dy", 0.18, 0.9442, 0.7595], ["Dy", 0.0092, 0.7312, 0.8142], ["N", 0.99, 0.7127, 0.7636], ["Dy", 0.8678, 0.1334, 0.8687], ["Dy", 0.6852, 0.5282, 0.9327], ["N", 0.5793, 0.9246, 0.614], ["O", 0.6726, 0.5548, 0.8649]]}, "definitions": "The barrier for holes is the channel's valence edge less the insulator's, and that for electrons is the insulator's conduction edge less the channel's. By our own rule, the glass's valence edge passes over one filled level for every 20 anions, which in oxides usually puts it 0.2 to 0.7 eV under the highest, and with nitrogen can put it further. Its conduction edge passes over up to as many empty levels that are spread over fewer than ten atoms.", "run_times": ["r²SCAN and HSE06 on the channel's crystal in our DFT code (4 atoms): 11 s on 16 vCPUs (Intel Xeon).", "melt, quench and vibrations of the glass with PET-MAD, 6 runs (99 atoms): 1,450 to 2,124 s each on 4 vCPUs (AMD EPYC).", "r²SCAN relaxation of the glass in our DFT code, 6 runs (99 atoms): 302 to 860 s each on 16 vCPUs (Intel Xeon).", "levels of the glass in our DFT code, once with HSE06 and twice with dielectric-dependent PBE0, 6 runs (99 atoms): 347 to 723 s each on 16 vCPUs (Intel Xeon).", "melt and quench of the insulator on the channel with PET-MAD, 10 runs (282 atoms): 694 to 2,727 s each on 16 vCPUs (AMD EPYC, Intel Xeon).", "r²SCAN relaxation of the stack in our DFT code, 10 runs (372 atoms): 492 to 1,086 s each on 16 vCPUs (Intel Xeon)."]}